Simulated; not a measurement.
{"series": "Monolayers of α-In₂Se₃'s type, with S–Ga–Se–Ga–X from the bottom", "what_changes": "the element X", "about": "These values are gathered from the members' own records, and the series may have further members that aren't given here. A pair of members is compared in the methods that have both. The methods disagree on it if two put it in opposite orders, each by more than any stated margin, and it's otherwise too close to tell if one is within that margin. Signs are counted likewise. A percentage is null where the mean size is within the margin. Agreement between methods doesn't show that they're right.", "quantities": [{"quantity": "the size of the polarisation, in pC/m", "methods_and_checks": ["Plane-wave PAW DFT in VASP, for free-standing layers with static nuclei, each in its method's own structure. Any values in HSE06 or the RPA are instead single points on the r²SCAN+rVV10 structures. Each layer's type of structure is assumed, and it may never have been made in that form. The cell is hexagonal, with 5 atoms. In the polar form the planes are stacked as AbBcA from the bottom, so that the lower metal is fourfold and the upper one sixfold, and reversal swaps those. The polar shift is the middle anion's height over the metals' mean. A metal counts as sixfold if its second distance to that anion is under 1.38 times its first, unless both metals' are over 1.3 times and they have slid over 0.3 of the lattice constant from the stacking AbCaB. The barrier is the top of the path over the polar form, with that form's lattice held. Polarisations, energies and gaps weren't checked against measurements. r²SCAN+rVV10's polar displacements are 21% off those measured in bulk crystals."], "members": [{"member": "Ga₂SSe₂ (S–Ga–Se–Ga–Se from the bottom)", "note": "Its two polarities differ, and r²SCAN+rVV10's barrier back is 57 meV. In PBEsol and LDA its energies are single points with 18×18 k-points, which is finer than in most cases. Its own record lists a doubt.", "r²SCAN+rVV10": 10.27, "r²SCAN": 10.07, "PBEsol": 9.06, "LDA": 9.43, "HSE06": 10.75}, {"member": "Ga₂S₂Se (S–Ga–Se–Ga–S from the bottom)", "note": "Its own record lists a doubt.", "r²SCAN+rVV10": 12.81, "r²SCAN": 12.68, "PBEsol": 11.68, "LDA": 11.93, "HSE06": 13.34}], "agreement": {"margin": 0.1, "all methods": {"on_each_member's_sign": {"agree": 2, "disagree": 0}, "on_each_pair's_order": {"agree": 1, "disagree": 0}}, "r²SCAN against r²SCAN+rVV10": {"on_each_member's_sign": {"agree": 2, "disagree": 0}, "on_each_pair's_order": {"agree": 1, "disagree": 0}, "mean_difference": -0.165, "mean_absolute_difference_as_percent_of_the_mean_size": 1.4, "mean_absolute_difference_in_changes_between_members_as_percent_of_their_mean_size": 2.8}, "PBEsol against r²SCAN+rVV10": {"on_each_member's_sign": {"agree": 2, "disagree": 0}, "on_each_pair's_order": {"agree": 1, "disagree": 0}, "mean_difference": -1.17, "mean_absolute_difference_as_percent_of_the_mean_size": 10.1, "mean_absolute_difference_in_changes_between_members_as_percent_of_their_mean_size": 3.1}, "LDA against r²SCAN+rVV10": {"on_each_member's_sign": {"agree": 2, "disagree": 0}, "on_each_pair's_order": {"agree": 1, "disagree": 0}, "mean_difference": -0.86, "mean_absolute_difference_as_percent_of_the_mean_size": 7.5, "mean_absolute_difference_in_changes_between_members_as_percent_of_their_mean_size": 1.6}, "HSE06 against r²SCAN+rVV10": {"on_each_member's_sign": {"agree": 2, "disagree": 0}, "on_each_pair's_order": {"agree": 1, "disagree": 0}, "mean_difference": 0.505, "mean_absolute_difference_as_percent_of_the_mean_size": 4.4, "mean_absolute_difference_in_changes_between_members_as_percent_of_their_mean_size": 2.0}}}, {"quantity": "the barrier to uniform reversal with the lattice held, in meV per cell", "methods_and_checks": ["Plane-wave PAW DFT in VASP, for free-standing layers with static nuclei, each in its method's own structure. Any values in HSE06 or the RPA are instead single points on the r²SCAN+rVV10 structures. Each layer's type of structure is assumed, and it may never have been made in that form. The cell is hexagonal, with 5 atoms. In the polar form the planes are stacked as AbBcA from the bottom, so that the lower metal is fourfold and the upper one sixfold, and reversal swaps those. The polar shift is the middle anion's height over the metals' mean. A metal counts as sixfold if its second distance to that anion is under 1.38 times its first, unless both metals' are over 1.3 times and they have slid over 0.3 of the lattice constant from the stacking AbCaB. The barrier is the top of the path over the polar form, with that form's lattice held. Polarisations, energies and gaps weren't checked against measurements. r²SCAN+rVV10's polar displacements are 21% off those measured in bulk crystals."], "members": [{"member": "Ga₂SSe₂ (S–Ga–Se–Ga–Se from the bottom)", "note": "Its two polarities differ, and r²SCAN+rVV10's barrier back is 57 meV. In PBEsol and LDA its energies are single points with 18×18 k-points, which is finer than in most cases. Its own record lists a doubt.", "r²SCAN+rVV10": 88.3, "r²SCAN": 76.72, "PBEsol": 114.75, "LDA": 110.18, "HSE06": 76.75}, {"member": "Ga₂S₂Se (S–Ga–Se–Ga–S from the bottom)", "note": "Its own record lists a doubt.", "r²SCAN+rVV10": 70.39, "r²SCAN": 58.9, "PBEsol": 67.91, "LDA": 62.82, "HSE06": 56.51}], "agreement": {"margin": 0.5, "all methods": {"on_each_member's_sign": {"agree": 2, "disagree": 0}, "on_each_pair's_order": {"agree": 1, "disagree": 0}}, "r²SCAN against r²SCAN+rVV10": {"on_each_member's_sign": {"agree": 2, "disagree": 0}, "on_each_pair's_order": {"agree": 1, "disagree": 0}, "mean_difference": -11.5, "mean_absolute_difference_as_percent_of_the_mean_size": 14.5, "mean_absolute_difference_in_changes_between_members_as_percent_of_their_mean_size": 0.5}, "PBEsol against r²SCAN+rVV10": {"on_each_member's_sign": {"agree": 2, "disagree": 0}, "on_each_pair's_order": {"agree": 1, "disagree": 0}, "mean_difference": 12.0, "mean_absolute_difference_as_percent_of_the_mean_size": 18.2, "mean_absolute_difference_in_changes_between_members_as_percent_of_their_mean_size": 161.5}, "LDA against r²SCAN+rVV10": {"on_each_member's_sign": {"agree": 2, "disagree": 0}, "on_each_pair's_order": {"agree": 1, "disagree": 0}, "mean_difference": 7.16, "mean_absolute_difference_as_percent_of_the_mean_size": 18.6, "mean_absolute_difference_in_changes_between_members_as_percent_of_their_mean_size": 164.4}, "HSE06 against r²SCAN+rVV10": {"on_each_member's_sign": {"agree": 2, "disagree": 0}, "on_each_pair's_order": {"agree": 1, "disagree": 0}, "mean_difference": -12.7, "mean_absolute_difference_as_percent_of_the_mean_size": 16.0, "mean_absolute_difference_in_changes_between_members_as_percent_of_their_mean_size": 13.0}}}, {"quantity": "the energy with sixfold metals and the middle anion centred (AbCaB) over the polar form's, on that form's lattice, in meV per cell", "methods_and_checks": ["Plane-wave PAW DFT in VASP, for free-standing layers with static nuclei, each in its method's own structure. Any values in HSE06 or the RPA are instead single points on the r²SCAN+rVV10 structures. Each layer's type of structure is assumed, and it may never have been made in that form. The cell is hexagonal, with 5 atoms. In the polar form the planes are stacked as AbBcA from the bottom, so that the lower metal is fourfold and the upper one sixfold, and reversal swaps those. The polar shift is the middle anion's height over the metals' mean. A metal counts as sixfold if its second distance to that anion is under 1.38 times its first, unless both metals' are over 1.3 times and they have slid over 0.3 of the lattice constant from the stacking AbCaB. The barrier is the top of the path over the polar form, with that form's lattice held. Polarisations, energies and gaps weren't checked against measurements. r²SCAN+rVV10's polar displacements are 21% off those measured in bulk crystals."], "members": [{"member": "Ga₂SSe₂ (S–Ga–Se–Ga–Se from the bottom)", "note": "Its two polarities differ, and r²SCAN+rVV10's barrier back is 57 meV. In PBEsol and LDA its energies are single points with 18×18 k-points, which is finer than in most cases. Its own record lists a doubt.", "r²SCAN+rVV10": 401.47, "r²SCAN": 452.76, "PBEsol": 287.83, "LDA": 273.06, "HSE06": 451.21}, {"member": "Ga₂S₂Se (S–Ga–Se–Ga–S from the bottom)", "note": "Its own record lists a doubt.", "r²SCAN+rVV10": 316.81, "r²SCAN": 365.54, "PBEsol": 212.31, "LDA": 202.07, "HSE06": 360.53}], "agreement": {"margin": 0.5, "all methods": {"on_each_member's_sign": {"agree": 2, "disagree": 0}, "on_each_pair's_order": {"agree": 1, "disagree": 0}}, "r²SCAN against r²SCAN+rVV10": {"on_each_member's_sign": {"agree": 2, "disagree": 0}, "on_each_pair's_order": {"agree": 1, "disagree": 0}, "mean_difference": 50.0, "mean_absolute_difference_as_percent_of_the_mean_size": 13.9, "mean_absolute_difference_in_changes_between_members_as_percent_of_their_mean_size": 3.0}, "PBEsol against r²SCAN+rVV10": {"on_each_member's_sign": {"agree": 2, "disagree": 0}, "on_each_pair's_order": {"agree": 1, "disagree": 0}, "mean_difference": -109.0, "mean_absolute_difference_as_percent_of_the_mean_size": 30.4, "mean_absolute_difference_in_changes_between_members_as_percent_of_their_mean_size": 10.8}, "LDA against r²SCAN+rVV10": {"on_each_member's_sign": {"agree": 2, "disagree": 0}, "on_each_pair's_order": {"agree": 1, "disagree": 0}, "mean_difference": -122.0, "mean_absolute_difference_as_percent_of_the_mean_size": 33.9, "mean_absolute_difference_in_changes_between_members_as_percent_of_their_mean_size": 16.1}, "HSE06 against r²SCAN+rVV10": {"on_each_member's_sign": {"agree": 2, "disagree": 0}, "on_each_pair's_order": {"agree": 1, "disagree": 0}, "mean_difference": 46.7, "mean_absolute_difference_as_percent_of_the_mean_size": 13.0, "mean_absolute_difference_in_changes_between_members_as_percent_of_their_mean_size": 7.1}}}, {"quantity": "the polar shift, in Å", "methods_and_checks": ["Plane-wave PAW DFT in VASP, for free-standing layers with static nuclei, each in its method's own structure. Any values in HSE06 or the RPA are instead single points on the r²SCAN+rVV10 structures. Each layer's type of structure is assumed, and it may never have been made in that form. The cell is hexagonal, with 5 atoms. In the polar form the planes are stacked as AbBcA from the bottom, so that the lower metal is fourfold and the upper one sixfold, and reversal swaps those. The polar shift is the middle anion's height over the metals' mean. A metal counts as sixfold if its second distance to that anion is under 1.38 times its first, unless both metals' are over 1.3 times and they have slid over 0.3 of the lattice constant from the stacking AbCaB. The barrier is the top of the path over the polar form, with that form's lattice held. Polarisations, energies and gaps weren't checked against measurements. r²SCAN+rVV10's polar displacements are 21% off those measured in bulk crystals."], "members": [{"member": "Ga₂SSe₂ (S–Ga–Se–Ga–Se from the bottom)", "note": "Its two polarities differ, and r²SCAN+rVV10's barrier back is 57 meV. In PBEsol and LDA its energies are single points with 18×18 k-points, which is finer than in most cases. Its own record lists a doubt.", "r²SCAN+rVV10": 0.355, "r²SCAN": 0.356, "PBEsol": 0.37, "LDA": 0.368}, {"member": "Ga₂S₂Se (S–Ga–Se–Ga–S from the bottom)", "note": "Its own record lists a doubt.", "r²SCAN+rVV10": 0.338, "r²SCAN": 0.34, "PBEsol": 0.352, "LDA": 0.35}], "agreement": {"margin": 0.01, "all methods": {"on_each_member's_sign": {"agree": 2, "disagree": 0}, "on_each_pair's_order": {"agree": 1, "disagree": 0}}, "r²SCAN against r²SCAN+rVV10": {"on_each_member's_sign": {"agree": 2, "disagree": 0}, "on_each_pair's_order": {"agree": 1, "disagree": 0}, "mean_difference": 0.0015, "mean_absolute_difference_as_percent_of_the_mean_size": 0.4, "mean_absolute_difference_in_changes_between_members_as_percent_of_their_mean_size": 5.9}, "PBEsol against r²SCAN+rVV10": {"on_each_member's_sign": {"agree": 2, "disagree": 0}, "on_each_pair's_order": {"agree": 1, "disagree": 0}, "mean_difference": 0.0145, "mean_absolute_difference_as_percent_of_the_mean_size": 4.2, "mean_absolute_difference_in_changes_between_members_as_percent_of_their_mean_size": 5.9}, "LDA against r²SCAN+rVV10": {"on_each_member's_sign": {"agree": 2, "disagree": 0}, "on_each_pair's_order": {"agree": 1, "disagree": 0}, "mean_difference": 0.0125, "mean_absolute_difference_as_percent_of_the_mean_size": 3.6, "mean_absolute_difference_in_changes_between_members_as_percent_of_their_mean_size": 5.9}}}, {"quantity": "the gap, in eV", "methods_and_checks": ["Plane-wave PAW DFT in VASP, for free-standing layers with static nuclei, each in its method's own structure. Any values in HSE06 or the RPA are instead single points on the r²SCAN+rVV10 structures. Each layer's type of structure is assumed, and it may never have been made in that form. The cell is hexagonal, with 5 atoms. In the polar form the planes are stacked as AbBcA from the bottom, so that the lower metal is fourfold and the upper one sixfold, and reversal swaps those. The polar shift is the middle anion's height over the metals' mean. A metal counts as sixfold if its second distance to that anion is under 1.38 times its first, unless both metals' are over 1.3 times and they have slid over 0.3 of the lattice constant from the stacking AbCaB. The barrier is the top of the path over the polar form, with that form's lattice held. Polarisations, energies and gaps weren't checked against measurements. r²SCAN+rVV10's polar displacements are 21% off those measured in bulk crystals."], "members": [{"member": "Ga₂SSe₂ (S–Ga–Se–Ga–Se from the bottom)", "note": "Its two polarities differ, and r²SCAN+rVV10's barrier back is 57 meV. In PBEsol and LDA its energies are single points with 18×18 k-points, which is finer than in most cases. Its own record lists a doubt.", "r²SCAN+rVV10": 1.116, "r²SCAN": 1.096, "PBEsol": 0.674, "PBEsol with spin–orbit coupling": 0.674, "LDA": 0.656, "HSE06": 1.534}, {"member": "Ga₂S₂Se (S–Ga–Se–Ga–S from the bottom)", "note": "Its own record lists a doubt.", "r²SCAN+rVV10": 1.405, "r²SCAN": 1.375, "PBEsol": 0.946, "PBEsol with spin–orbit coupling": 0.82, "LDA": 0.948, "HSE06": 1.855}], "agreement": {"margin": 0.02, "all methods": {"on_each_member's_sign": {"agree": 2, "disagree": 0}, "on_each_pair's_order": {"agree": 1, "disagree": 0}}, "r²SCAN against r²SCAN+rVV10": {"on_each_member's_sign": {"agree": 2, "disagree": 0}, "on_each_pair's_order": {"agree": 1, "disagree": 0}, "mean_difference": -0.025, "mean_absolute_difference_as_percent_of_the_mean_size": 2.0, "mean_absolute_difference_in_changes_between_members_as_percent_of_their_mean_size": 3.5}, "PBEsol against r²SCAN+rVV10": {"on_each_member's_sign": {"agree": 2, "disagree": 0}, "on_each_pair's_order": {"agree": 1, "disagree": 0}, "mean_difference": -0.451, "mean_absolute_difference_as_percent_of_the_mean_size": 35.7, "mean_absolute_difference_in_changes_between_members_as_percent_of_their_mean_size": 5.9}, "PBEsol with spin–orbit coupling against r²SCAN+rVV10": {"on_each_member's_sign": {"agree": 2, "disagree": 0}, "on_each_pair's_order": {"agree": 1, "disagree": 0}, "mean_difference": -0.514, "mean_absolute_difference_as_percent_of_the_mean_size": 40.7, "mean_absolute_difference_in_changes_between_members_as_percent_of_their_mean_size": 49.5}, "LDA against r²SCAN+rVV10": {"on_each_member's_sign": {"agree": 2, "disagree": 0}, "on_each_pair's_order": {"agree": 1, "disagree": 0}, "mean_difference": -0.459, "mean_absolute_difference_as_percent_of_the_mean_size": 36.4, "mean_absolute_difference_in_changes_between_members_as_percent_of_their_mean_size": 1.0}, "HSE06 against r²SCAN+rVV10": {"on_each_member's_sign": {"agree": 2, "disagree": 0}, "on_each_pair's_order": {"agree": 1, "disagree": 0}, "mean_difference": 0.434, "mean_absolute_difference_as_percent_of_the_mean_size": 34.4, "mean_absolute_difference_in_changes_between_members_as_percent_of_their_mean_size": 11.1}}}]}